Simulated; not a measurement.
{"molecule": "HBr", "what": "The cross section and rate for the ionisation of hydrogen bromide by electrons, with its polarisability, in the gas", "formula": "HBr", "about": "Each species is calculated as one molecule in vacuum, in its lowest form found. Molecules are chosen to fill series, and some have never been made.", "series": ["The ions of MH, in the gas", "The ions of BrX, in the gas"], "method": {"structure": "The lowest form found of the neutral, a singlet, from starts that the learned potential OrbMol-v2 proposed. It was relaxed in ωB97X-D3(BJ), in PySCF.", "cross_section": "The binary-encounter-Bethe (BEB) model of Kim and Rudd (Phys. Rev. A 50, 3954), a formula with no fitted constant, on the binding and kinetic energies of Hartree–Fock orbitals from PySCF 2.15.1. Those are in def2-TZVP. The level with the largest share (94%) of the orbital that ωB97X-D3(BJ)'s ion lacks is moved to ωB97M-V's vertical ionisation energy, as is any that lies above that, and the others keep Hartree–Fock's energies, which are often too deep. The rates depend strongly on those levels, so they're rougher than the peak. It's the total over all the ions that a collision gives, but leaves out excitation followed by autoionisation. Orbitals of like energies are listed together. Atoms beyond Ne have that basis uncontracted, and SBKJC core potentials, after Huo and Kim (Chem. Phys. Lett. 319, 576). Ionisation from those cores is left out.", "on_G₀W₀'s_levels": "The same sum, on ωB97X-D3(BJ)'s orbitals in that basis, with their binding energies from PySCF's G₀W₀ (density-fitted, by analytic continuation), and with no level moved. Each estimates a band of the photoelectron spectrum, without spin–orbit coupling, though beyond about 20 eV a real band often breaks up into satellites. Levels that DFT puts deeper than 40 eV only keep DFT's energies, and are marked so. A level's make-up is Löwdin's, in the free atoms' orbitals.", "dipole_and_polarisability": "ωB97M-V without its VV10 term, in PySCF, with all electrons in x2c-TZVPPall and diffuse functions. The polarisability is the electronic part alone, from the dipole in small static fields."}, "checks_against_measurements": ["On 13 measured peak cross sections of main-group molecules (etchants, CO2 and halides of Si, Ga, Ge and Sn), BEB on Hartree–Fock's levels is off by a mean of 1.54 Å² (20.6%), and it misses the limits that were set beforehand (20% in values, 50% in their differences, and 85% of those with the right sign). Its mean signed error is -9.8%, and its largest is 3.71 Å². Its differences between related molecules are 38% off, and 10 of the 11 that are clearly not zero have the right sign. On those 13, BEB on G₀W₀'s levels is off by 22.7%, and misses the limits too. On 7 more (alcohols, oxides of nitrogen and C2H2), which are too few to judge, the two are off by 12.5% and 20.6%, or 16.1% and 19.5% with a rough value for SiMe4.", "The rates, and the cross sections away from the peak, aren't checked.", "On 240 measured photoelectron bands up to 20 eV, of 50 small closed-shell molecules with no metal (matched in order), G₀W₀ is off by a mean of 0.24 eV (1.6%) and at most 1.0 eV, which passes the limit of 3% that was set beforehand. On 58 measured first bands of closed shells, many with heavy atoms, G₀W₀ is off by a mean of 0.15 eV (1.3%) and at most 0.5 eV, which passes the limit of 3% that was set beforehand. Radicals' aren't checked.", "On 16 measured polarisabilities (of hydrides, halides, three metallocenes and OsO4), ωB97M-V is off by a mean of 0.31 Å³ (3.6%), which passes the limit of 6% that was set beforehand, as do its trends. It had no case like this one, so this counts as unchecked."], "vertical_ionisation_energy_eV": {"ωB97M-V": 11.49, "PBE0-D3(BJ)": 11.52, "r²SCAN-D4": 11.57, "B2GP-PLYP-D3(BJ)": 11.49, "CCSD(T)": 11.56}, "Hartree–Fock_orbitals_[binding_eV,kinetic_eV,electrons]": [[11.7, 17.8, 4, "moved to the ionisation energy"], [15.8, 18.1, 2], [28.7, 13.3, 2]], "BEB_cross_section_Å²": {"12 eV": 0.127, "15 eV": 0.889, "20 eV": 2.11, "30 eV": 3.55, "50 eV": 4.52, "70 eV": 4.58, "100 eV": 4.27, "200 eV": 3.18, "500 eV": 1.77, "1000 eV": 1.05}, "its_peak": {"eV": 62, "Å²": 4.6}, "BEB_rate_coefficient_for_Maxwellian_electrons_m³_per_s": {"kT = 2 eV": {"value": 1.2e-16, "with_the_methods'_highest_and_lowest_ionisation_energies": [1.1e-16, 1.2e-16]}, "kT = 3 eV": {"value": 1.1e-15, "with_the_methods'_highest_and_lowest_ionisation_energies": [1e-15, 1.1e-15]}, "kT = 5 eV": {"value": 7.2e-15, "with_the_methods'_highest_and_lowest_ionisation_energies": [7e-15, 7.2e-15]}, "kT = 10 eV": {"value": 3.6e-14, "with_the_methods'_highest_and_lowest_ionisation_energies": [3.5e-14, 3.6e-14]}}, "on_G₀W₀'s_levels": {"G₀W₀_levels_[binding_eV,kinetic_eV,electrons,make-up]": [[11.6, 17.9, 4, "100% Br 4p"], [15.6, 18.3, 2, "61% Br 4p, 28% H 1s"], [25.7, 13.6, 2, "84% Br 4s"]], "BEB_cross_section_Å²": {"12 eV": 0.104, "15 eV": 0.851, "20 eV": 2.08, "30 eV": 3.58, "50 eV": 4.58, "70 eV": 4.65, "100 eV": 4.34, "200 eV": 3.23, "500 eV": 1.8, "1000 eV": 1.07}, "its_peak": {"eV": 62, "Å²": 4.67}, "BEB_rate_coefficient_for_Maxwellian_electrons_m³_per_s": {"kT = 2 eV": 1.1e-16, "kT = 3 eV": 1e-15, "kT = 5 eV": 7.1e-15, "kT = 10 eV": 3.6e-14}, "agreement": "Its first level, at 11.57 eV, is 1% below ωB97M-V's vertical ionisation energy without its spin–orbit shift. Its peak is 1% above that on Hartree–Fock's levels, and its rate at kT = 3 eV is 3% below theirs."}, "in_ωB97M-V": {"dipole_moment_D": 0.82, "mean_polarisability_Å³": 3.6}, "atoms_in_ωB97X-D3(BJ)_Å": "Br 0.000 0.000 0.000; H -1.398 -0.228 0.056", "run_times": ["ωB97X-D3(BJ) relaxations of a neutral species, with its vibrations, and its single points in four functionals and with spin–orbit coupling, and its ions at that structure, its Hartree–Fock orbitals and its dipole in small fields, in PySCF (2 atoms): 19 s on 4 vCPUs (AMD EPYC).", "ωB97X-D3(BJ) single points of a neutral and its cation, with the neutral's Hartree–Fock orbitals and G0W0 levels, in PySCF (2 atoms): 10 s on 4 vCPUs (AMD EPYC)."]}